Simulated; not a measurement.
{"formula": "K3Mo4O13F·3H2O", "space_group": "P-1", "property": "refractive index and optical absorption", "method": {"name": "r²SCAN by independent particles, moved to HSE06's gap, without excitons, local fields, phonons or spin–orbit coupling", "program": "dft", "known_error": "In our tests on 54 crystals with direct gaps over 1.2 eV, it missed the refractive index measured below the gap by 3% on average, while Abbe numbers were about a quarter too high, and absorption near the edge was often only half the measured."}, "notes": ["The onsets share the error of HSE06's gap. In our tests on 35 oxides of early transition metals to which it gave over 4 eV, HSE06's gap was always wider than the measured one, mostly an edge of absorption, by 1.0 eV on average.", "Coordinates of k are in the reciprocal axes of the conventional cell.", "The remaining notes are on the crystal's structure and ground state.", "In a wide-gap oxide of Ti, V, Nb, Ta, Mo or W, the gap in r²SCAN is typically 0 to 15% below the measured edge of absorption, by our tests."], "caution": "The crystal's structure or ground state is in some doubt; see the notes after the results.", "values": {"refractive_index_at_long_wavelengths": 1.88, "electronic_permittivity": 3.54, "refractive_index_at_589_nm": 1.93, "refractive_index_at_589_nm_by_polarisation": {"at 30° from c": 1.9, "at 59° from b": 1.93, "at 31° from b": 1.95}, "birefringence_at_long_wavelengths": 0.041, "birefringence_at_589_nm": 0.046, "abbe_number": 25, "onset_of_direct_absorption_at_1_per_μm_eV": 4.76, "onset_above_band_gap_eV": 0.01, "onset_of_direct_absorption_at_10_per_μm_eV": 4.79, "direct_absorption_at_589_nm_per_μm": 0, "efficiency_of_an_ideal_solar_cell_0.5_μm_thick_by_direct_absorption_percent": 0.0}, "structure": {"cell": {"a": 8.01, "b": 10.528, "c": 10.369, "alpha": 107.65, "beta": 95.2, "gamma": 106.47}, "sites": [["K", "2i", 0.0849, 0.484, 0.325], ["K", "2i", 0.1764, 0.8693, 0.0498], ["K", "2i", 0.3187, 0.8736, 0.6329], ["Mo", "2i", 0.159, 0.2436, 0.6562], ["Mo", "2i", 0.2732, 0.4767, 0.986], ["Mo", "2i", 0.3984, 0.2084, -0.015], ["Mo", "2i", 0.4153, 0.5654, 0.7066], ["O", "2i", -0.03, 0.7387, 0.4759], ["O", "2i", -0.0156, 0.187, 0.2333], ["O", "2i", 0.0892, 0.4052, 0.0444], ["O", "2i", 0.1955, 0.0865, 0.5877], ["O", "2i", 0.1932, 0.4614, 0.8046], ["O", "2i", 0.2114, 0.1366, 0.0438], ["O", "2i", 0.257, 0.5763, 0.5903], ["O", "2i", 0.2953, 0.2766, 0.8608], ["O", "2i", 0.3182, 0.0904, 0.326], ["O", "2i", 0.3369, 0.6599, 0.0711], ["O", "2i", 0.3796, 0.3651, 0.6427], ["O", "2i", 0.3847, 0.3799, 0.3421], ["O", "2i", 0.3468, 0.7431, 0.3694], ["O", "2i", 0.4281, 0.7357, 0.8494], ["O", "2i", 0.4478, 0.0672, 0.8829], ["O", "2i", 0.453, 0.4388, 0.0937], ["H", "2i", 0.0288, 0.1988, 0.3279], ["H", "2i", 0.078, 0.1695, 0.1839], ["H", "2i", 0.3221, 0.7482, 0.2785], ["H", "2i", 0.2615, 0.0665, 0.398], ["H", "2i", 0.3299, 0.1889, 0.3437], ["H", "2i", 0.4489, 0.7097, 0.367], ["F", "2i", 0.0385, 0.8079, 0.256]], "relaxed_in": "r²SCAN", "starting_structure": "a calculated one from the Materials Project"}, "ground_state": {"method": "r²SCAN", "program": "dft", "energy_above_hull_meV_per_atom": 3, "magnetic_order": "none"}, "notes_on_the_results": {"notes": ["Every transition is moved up by 1.10 eV, which makes the least direct gap 4.76 eV, as in HSE06. That is also its band gap, to within 0.02 eV.", "The transition across r²SCAN's least direct gap, at the zone-boundary point k = (0.5, 0, −0.5), is weak: its Kane energy 2|p|²/m is 0.19 eV, as a mean over polarisations. The first transition at that point whose mean Kane energy is 1 eV or more lies 0.79 eV higher. But absorption is strong just above that gap, so the transition across the least direct gap doesn't describe the edge.", "Some polarisation reaches 1 per μm at 4.76 eV, and at 4.93 eV all of them do, a spread of 0.16 eV. The first polarisation lies at 29° from c and the last at 33° from a, 90° apart.", "Up to 12 eV, the mean ε₂, smoothed by 0.1 eV, has peaks of 5.6 at 5.9 eV, 5.5 at 6.5 eV and 4.1 at 9.6 eV.", "The remaining notes are on the crystal's structure and ground state.", "The crystal's relaxation moved far from the starting structure."]}, "run_times": {"this_property": ["HSE06 single point with band energies (60 atoms, 8 k-points, bands at 4 k-points): 45 s on 32 vCPUs (AMD EPYC).", "r²SCAN single point with independent-particle optics (60 atoms, 36 k-points, 403 bands, k·p interpolation between the k-points): 1.8 min on 16 vCPUs (AMD EPYC).", "r²SCAN single point with independent-particle optics (60 atoms, 36 k-points, 1 k-point for the optics, 140 empty bands): 95 s on 16 vCPUs (AMD EPYC).", "Together these used 78 vCPU-minutes."]}}